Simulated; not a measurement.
{"formula": "La3MoO7", "space_group": "Pmn2_1", "property": "a calculation that gave no result", "of": {"calculation": "a core-hole calculation", "settings": {"element": "La"}}, "method": {"name": "a core-hole calculation in r²SCAN, for the crystal as relaxed in r²SCAN+U (U = 2.7 eV on Mo)", "program": "VASP 6.6.1"}, "notes": ["The remaining notes are on the crystal's structure and ground state.", "The gap in r²SCAN+U may be too narrow, but a U on Mo or W can also open a gap in a crystal that is really a metal.", "r²SCAN+U can choose the wrong magnetic order, or give one to a crystal that really has none.", "A U can give moments to a compound with one d electron that really has none, as it does the metal SrVO₃, and VO₂, whose ions really pair.", "With a U, an order of the d orbitals can distort a crystal far more than it really does."], "caution": "The crystal's structure or ground state is in some doubt; see the notes after the results.", "structure": {"cell": {"a": 11.149, "b": 7.716, "c": 7.625}, "sites": [["La", "2a", 0, 0.2414, 0], ["La", "2a", 0, 0.7419, 0.0624], ["La", "4b", 0.2216, 0.499, 0.73], ["La", "4b", 0.2244, 0.9982, 0.3407], ["Mo", "2a", 0, 0.2534, 0.5319], ["Mo", "2a", 0, 0.7527, 0.5366], ["O", "2a", 0, 0.0043, 0.4631], ["O", "2a", 0, 0.5037, 0.6081], ["O", "4b", 0.12, 0.7139, 0.344], ["O", "4b", 0.1214, 0.2148, 0.7324], ["O", "4b", 0.1259, 0.7906, 0.7065], ["O", "4b", 0.1311, 0.4956, 0.0109], ["O", "4b", 0.1316, 0.9974, 0.0641], ["O", "4b", 0.1336, 0.2922, 0.3842]], "relaxed_in": "r²SCAN+U (U = 2.7 eV on Mo)", "starting_structure": "a calculated one from the Materials Project"}, "ground_state": {"method": "r²SCAN+U", "program": "our DFT code", "energy_above_hull_meV_per_atom": 6, "magnetic_order": "ferromagnetic", "kind_of_order_is_decided_in_this_method": false}, "notes_on_the_results": {"notes": ["The electrons did not reach self-consistency.", "The remaining notes are on the crystal's structure and ground state.", "The crystal's relaxation began in space group Pnma with 44 atoms in the primitive cell, and didn't keep that symmetry.", "The crystal lies 6 meV per atom above another structure of this formula, one from the Materials Project in space group P2_12_12_1.", "The magnetic order is undecided, since the lowest states are too close to rank with confidence.", "The gap depends on the order: in r²SCAN+U and on the same k-points, another state, with opposed spins and no net moment, has a gap that is 0.10 eV wider."]}, "run_times": {"this_calculation": ["VASP, r²SCAN ground state with its core levels (44 atoms, 72 k-points, spin-polarised): 4.1 h on 16 vCPUs (AMD EPYC).", "VASP, r²SCAN ΔSCF core-level binding energy from a ground state and a core-hole run, with its SCF unconverged (88 atoms, 8 k-points, spin-polarised): 5.4 h on 16 vCPUs (AMD EPYC).", "Together these used 153 vCPU-hours."]}}